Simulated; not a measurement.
{"formula": "Mg2InGa2", "space_group": "P4/mbm", "property": "plasma frequency and Fermi velocity", "method": {"name": "r²SCAN", "program": "The DFT code and BoltzTraP2 26.3.1", "known_error": "In our tests on 28 metals, its plasma frequencies missed the measured ones by 13% in the median and were mostly too high, most of all in the magnets Fe and FeSn, at 1.7 and 2.6 times the measured."}, "notes": ["BoltzTraP2 interpolated the bands from 12087 irreducible k-points. The sums over the Fermi surface are at 300 K, without spin–orbit coupling. The plasma frequency is Drude's, unscreened. All electrons are taken to have one mean free path λ, which isn't calculated. Correlations that make electrons heavier are left out."], "values": {"plasma_frequency_eV": 7.77, "rms_fermi_velocity_1e5_m_per_s": 11.5, "resistivity_times_mean_free_path_1e-16_ohm_m2": 9.76, "lowest_plasma_frequency_eV": 7.08, "highest_plasma_frequency_eV": 8.99, "resistivity_times_mean_free_path_along_best_axis_1e-16_ohm_m2": 7.92, "resistivity_times_mean_free_path_along_worst_axis_1e-16_ohm_m2": 11.0}, "structure": {"cell": {"a": 7.964, "c": 3.18}, "sites": [["Mg", "4g", 0.1817, 0.6817, 0], ["In", "2b", 0, 0, 0.5], ["Ga", "4h", 0.3838, 0.8838, 0.5]], "relaxed_in": "r²SCAN", "starting_structure": "a calculated one from the Alexandria database"}, "ground_state": {"method": "r²SCAN", "program": "dft", "energy_above_hull_meV_per_atom": 66, "magnetic_order": "none"}, "notes_on_the_results": {"notes": ["The plasma frequency is 7.08 eV in the ab plane and 8.99 along c, with a root mean square of 7.77. On their own k-mesh, these sums have 0.35 states per eV and atom at the Fermi level.", "The resistivity times λ is 11.0 × 10⁻¹⁶ Ω m² in the ab plane and 7.92 along c, with a harmonic mean of 9.76."]}, "run_times": {"this_property": ["r²SCAN single point with band energies (10 atoms, 216 k-points, bands at 51 k-points): 15 s on 4 vCPUs (AMD EPYC).", "r²SCAN single point with band energies, 18 runs (10 atoms, 216 k-points): from 9 s (bands at 120 k-points) to 43 s (bands at 2,014 k-points) on 16 vCPUs (AMD EPYC), summing to 8.3 min.", "BoltzTraP2, band interpolation and Boltzmann transport, 5 runs (10 atoms, 9 bands): from 14 s (120 irreducible k-points) to 48 s (1,665 irreducible k-points) on 4 vCPUs (AMD EPYC), summing to 2.1 min.", "BoltzTraP2, band interpolation and Boltzmann transport, 2 runs (10 atoms, 9 bands): 1.9 min (4,446 irreducible k-points) and 14 min (12,087 irreducible k-points) on 32 vCPUs.", "Together these used 11 vCPU-hours."]}}